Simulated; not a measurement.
{"formula": "Ti5RhZn4", "space_group": "P4/mmm", "property": "magnetic moments under pressure", "method": {"name": "r²SCAN, from cells of slightly less and more volume with the shape and atoms relaxed, at 0 K", "program": "dft", "known_error": "In our tests of r²SCAN on three strongly magnetic metals, the net moment's fall with pressure was within 12% of the measured one in two of them, but three times too small in YFe₂, and in 29 crystals whose d ln m/d ln V was 1 or more, another meta-GGA found no magnetic order in half, and typically differed by a factor of two in the rest."}, "caution": "The crystal's structure or ground state is in some doubt; see the notes after the results.", "values": {"log_moment_slope_with_log_volume": 21.1, "hydrostatic_bulk_modulus_GPa": 131}, "structure": {"cell": {"a": 3.127, "c": 15.469}, "sites": [["Ti", "1a", 0, 0, 0], ["Ti", "2g", 0, 0, 0.2013], ["Ti", "2g", 0, 0, 0.4027], ["Rh", "1d", 0.5, 0.5, 0.5], ["Zn", "2h", 0.5, 0.5, 0.1004], ["Zn", "2h", 0.5, 0.5, 0.3018]], "relaxed_in": "r²SCAN", "starting_structure": "a calculated one from the Alexandria database"}, "ground_state": {"method": "r²SCAN", "program": "dft", "energy_above_hull_meV_per_atom": 56, "magnetic_order": "antiferromagnetic", "kind_of_order_is_decided_in_this_method": false}, "notes_on_the_results": {"notes": ["With 2% less and more volume (steps of 0.02 in ln V), and the shape and atoms relaxed, in the same magnetic order, the pressure changes by +2.75 and −2.50 GPa, which is a bulk modulus of 131 GPa. Each 1% of volume changes a by 0.28% and c by 0.43%.", "The integral of the spin density's size, which is 0.12 μB per atom, changes by −47.12% when squeezed and by +37.10% when stretched, so d ln m/d ln V is 21.06.", "The remaining notes are on the crystal's structure and ground state.", "The magnetic order is undecided, since the lowest states are too close to rank with confidence. DFT often gives a metal weak moments that the real one lacks, so this one's may not be real."]}, "run_times": {"this_property": ["r²SCAN relaxation in a fixed cell, 9 runs (20 atoms, 288 k-points, spin-polarised): from 39 s (1 step) to 1.9 min (4 steps) on 16 vCPUs, summing to 9.5 min."]}}